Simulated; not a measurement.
{"formula": "RbAuH", "space_group": "Cmmm", "property": "band gap under pressure", "method": {"name": "r²SCAN+rVV10, from cells of slightly less and more volume with the shape and atoms relaxed, at 0 K", "program": "dft", "known_error": "In our tests of r²SCAN on nine mostly stiff crystals without moments, the gap's dE/d ln V was on average 1.0 eV from the measured one and its dE/dP 7 meV per GPa, though a soft crystal's error per GPa can be many times that."}, "notes": ["The slopes leave out spin–orbit coupling, which can change them."], "caution": "Some of these results are doubtful; see the notes after them.", "values": {"gap_slope_with_pressure_meV_per_GPa": -98.2, "gap_slope_with_log_volume_eV": 1.84, "least_direct_gap_slope_with_log_volume_eV": 0.61, "hydrostatic_bulk_modulus_GPa": 18.7}, "structure": {"cell": {"a": 8.377, "b": 8.582, "c": 3.934}, "sites": [["Rb", "4i", 0, 0.2074, 0], ["Au", "4h", 0.3434, 0, 0.5], ["H", "4h", 0.1429, 0, 0.5]], "relaxed_in": "r²SCAN+rVV10", "starting_structure": "a calculated one from the Alexandria database"}, "ground_state": {"method": "r²SCAN+rVV10", "program": "dft", "energy_above_hull_meV_per_atom": 42, "band_gap_eV": 0.43, "band_gap_with_spin_orbit_eV": 0.51, "magnetic_order": "none"}, "notes_on_the_results": {"notes": ["With 2% less and more volume (steps of 0.02 in ln V), and the shape and atoms relaxed, the pressure changes by +0.39 and −0.36 GPa, which is a bulk modulus of 18.7 GPa. Each 1% of volume changes a by 0.29%, b by 0.18% and c by 0.53%.", "The r²SCAN+rVV10 gap changes by −37 meV when squeezed and by +36 meV when stretched, so dE/d ln V is 1.84 eV and dE/dP is −98.2 meV per GPa.", "The least direct gap changes by −13 meV when squeezed and by +11 meV when stretched, so its dE/d ln V is 0.61 eV and its dE/dP is −32.6 meV per GPa.", "A slope of under 1 eV in the volume is within the method's error, so even its sign is unsure.", "The remaining notes are on the crystal's structure and ground state.", "The crystal's relaxation began in space group P2/m with 6 atoms in the primitive cell, and ended within 0.03 Å of the higher symmetry of space group Cmmm.", "In r²SCAN+rVV10, a gap as narrow as this crystal's is often half the real one, or less."]}, "run_times": {"this_property": ["r²SCAN+rVV10 relaxation in a fixed cell, 7 runs (6 atoms, 280 k-points): from 5 s (1 step) to 16 s (6 steps) on 16 vCPUs (Intel Xeon), summing to 71 s.", "r²SCAN+rVV10 single point with band energies, 3 runs (6 atoms, 160 k-points, bands at 50 k-points): 11 to 15 s each on 4 vCPUs (Intel Xeon), summing to 41 s.", "Together these used 22 vCPU-minutes."]}}